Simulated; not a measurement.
{"material": "amorphous Hf₅₀Al₃₀Ta₂₀ oxide", "family": "amorphous high-κ oxides", "design": {"base": "Hf", "second": "Al", "second_percent": 30, "third": "Ta", "third_percent": 20, "fourth": null, "fourth_percent": 0, "nitrogen": 0}, "nominal_atomic_percent": {"Al": 10.17, "Hf": 16.95, "O": 66.1, "Ta": 6.78}, "method": "The learned potential PET-MAD-S 1.6 cooled 6 melts of about 100 atoms (starting temperature 3700 to 4500 K) at 81 to 99 K/ps, with its pressure corrected to DFT's, to 45% of their starting temperature, and then to 300 K in a few ps. r²SCAN+rVV10 then relaxed each glass's atoms and volume at 0 K. Springs kept the hot anions from pairing. So fast a quench leaves more disorder than a real glass has, and the composition may really crystallise or unmix. VASP then calculated the cells in r²SCAN+rVV10 at one k-point, without spin. A cell counts as relaxed if no force is over 0.15 eV/Å. A learned potential proposes how the ions follow a strain or a field, and directions in which it slides are pinned. That can leave one cell's modulus a fifth too high. The moduli are Voigt's averages, an upper bound. Neighbours are counted within 1.32 times the cation's usual distance to its three nearest anions, and their means are over the cations. The mean bond length averages each kind of bond's median. The formation energy is from the elements' crystals and molecules, whose runs had their own cutoff and k-meshes, with no correction. The electrons' responses are plain r²SCAN's. The spectrum is of independent electrons on a finer mesh, with the empty bands raised by HSE06's shift. Tauc's line is fitted where α is 30,000 to 200,000 per cm, and no gap is given where it ends well below the cells' lowest transitions. The index is at 633 nm, from ε∞ in a finite field, with that spectrum's dispersion.", "check_against_measurements": {"summary": "Against measurements on dense films and bulk glasses of oxides and oxynitrides, this method's mean error, and its root-mean-square error in a change, were: density 1% low and 5% (45 cases); Young's modulus 18% low and 21% (29 cases); index 1% high and 3% (34 cases); dielectric constant κ 3% low and 37% (76 cases); Tauc gap 13% low and 23% (31 cases, and 1 with no value). Over amorphous materials of all sorts, they were 1% high and 2% for 50 bond lengths, and 1% high and 13% for 53 coordination numbers. No formation energy or thermal conductivity was compared.", "properties": {"density": {"bar": "met", "least_change_taken_as_resolved": "12%"}, "Young's modulus": {"bar": "missed, with an error in a change of 21% (23% among films), against a bar of 11% and 64% for predicting no change", "least_change_taken_as_resolved": "26%"}, "refractive index": {"bar": "missed, with an error in a change of 4.1% among films, against a bar of 3.5% and 19% for predicting no change", "least_change_taken_as_resolved": "7%"}, "dielectric constant κ": {"bar": "missed, with an error in a change of 37% (45% among films), against a bar of 15% and 90% for predicting no change", "least_change_taken_as_resolved": "57%"}, "Tauc gap": {"bar": "missed, with an error in a change of 23%, against a bar of 9% and 39% for predicting no change", "least_change_taken_as_resolved": "26%"}, "mean bond length": {"bar": "missed, with an error in a change of 2.7% among films, against a bar of 2% and 22% for predicting no change", "least_change_taken_as_resolved": "4%"}, "mean coordination number": {"bar": "missed, with an error in a change of 13% (15% among films), against a bar of 10% and 69% for predicting no change", "least_change_taken_as_resolved": "17%"}}}, "density_g_per_cm3": {"mean": 7.598, "standard_error": 0.063, "cells": 6}, "youngs_modulus_gpa": {"mean": 136.202, "standard_error": 7.203, "cells": 6}, "refractive_index": {"mean": 1.992, "standard_error": 0.01, "cells": 4}, "static_dielectric_constant": {"mean": 16.01, "standard_error": 0.493, "cells": 4}, "tauc_gap_ev": {"mean": 5.072, "standard_error": 0.085, "cells": 4}, "mean_coordination": {"mean": 5.755, "standard_error": 0.061, "cells": 6}, "mean_bond_length_angstrom": {"mean": 2.008, "standard_error": 0.003, "cells": 6}, "formation_energy_ev_per_atom": {"mean": -3.433, "standard_error": 0.007, "cells": 6}, "reuss_lower_bound_on_youngs_modulus_gpa": 122.263, "neighbours": {"Al": {"O": {"number": 4.525, "median_distance_angstrom": 1.795}}, "Hf": {"O": {"number": 6.441, "median_distance_angstrom": 2.105}}, "O": {"Al": {"number": 0.693, "median_distance_angstrom": 1.795}, "Hf": {"number": 1.651, "median_distance_angstrom": 2.105}, "Ta": {"number": 0.606, "median_distance_angstrom": 1.986}}, "Ta": {"O": {"number": 5.878, "median_distance_angstrom": 1.986}}}, "spectrum": {"note": "Near and below the gap it includes the defect states that so fast a quench leaves.", "photon_energy_ev": [4.1, 4.6, 5.1, 5.6, 6.1, 6.6, 7.1, 7.6, 8.1], "epsilon_2": [0.0, 0.005, 0.033, 0.32, 1.118, 2.2, 3.248, 3.953, 4.234]}, "notes_on_the_results": {"remarks": ["HSE06's highest filled and lowest empty levels at Γ, which may be a defect's, lie 5.29, 4.43, 4.79, 5.39 eV apart in the cells. It puts the six levels on each side of the gap 1.11 eV further apart, on average, than r²SCAN does.", "Tauc's line is fitted to the cells' mean r²SCAN spectrum of independent electrons, raised by that much, where α is 30,000 to 200,000 cm⁻¹. α first reaches 10,000 cm⁻¹ at 5.35 eV and 100,000 cm⁻¹ at 5.95 eV.", "The cells' own indices are 1.984, 1.985, 2.022, 1.978, and those cells' mean density is 7.560 g/cm³."]}, "run_times": ["melt and quench on the learned potential PET-MAD-S 1.6 (with VASP's single points, to correct its pressure), 6 runs (97 to 103 atoms): 4,983 to 5,946 s each on 4 vCPUs (AMD EPYC).", "r²SCAN+rVV10 relaxation in VASP, 6 runs (97 to 103 atoms): 362 to 530 s each on 16 vCPUs (AMD EPYC, Intel Xeon).", "r²SCAN response to a field in VASP, 4 runs (97 to 103 atoms): 1,754 to 2,431 s each on 16 vCPUs (AMD EPYC).", "r²SCAN+rVV10 force constants in VASP, 4 runs (97 to 103 atoms): 635 to 1,042 s each on 16 vCPUs (AMD EPYC).", "r²SCAN+rVV10 elastic constants in VASP, 6 runs (97 to 103 atoms): 769 to 1,203 s each on 16 vCPUs (AMD EPYC, Intel Xeon).", "HSE06 levels in VASP, 4 runs (97 to 103 atoms): 186 to 282 s each on 16 vCPUs (AMD EPYC).", "r²SCAN optical spectrum in VASP, 4 runs (97 to 103 atoms): 655 to 924 s each on 16 vCPUs (AMD EPYC)."]}